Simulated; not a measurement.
{"formula": "TiVIn2", "space_group": "P4/mmm", "property": "magnetic moments under pressure", "method": {"name": "r²SCAN, from cells of slightly less and more volume with the shape and atoms relaxed, at 0 K", "program": "dft", "known_error": "In our tests of r²SCAN on three strongly magnetic metals, the net moment's fall with pressure was within 12% of the measured one in two of them, but three times too small in YFe₂, and in 29 crystals whose d ln m/d ln V was 1 or more, another meta-GGA found no magnetic order in half, and typically differed by a factor of two in the rest."}, "notes": ["The remaining notes are on the crystal's structure and ground state.", "r²SCAN can give a metal moments that are too large, or that the real one lacks, and can choose the wrong order."], "values": {"log_moment_slope_with_log_volume": 1.28, "hydrostatic_bulk_modulus_GPa": 91.6}, "structure": {"cell": {"a": 2.981, "c": 8.472}, "sites": [["Ti", "1a", 0, 0, 0], ["V", "1b", 0, 0, 0.5], ["In", "2h", 0.5, 0.5, 0.254]], "relaxed_in": "r²SCAN", "starting_structure": "a guess, made by putting other elements into a known structure and scaling its cell"}, "ground_state": {"method": "r²SCAN", "program": "dft", "energy_above_hull_meV_per_atom": 54, "magnetic_order": "antiferromagnetic"}, "notes_on_the_results": {"notes": ["With 2% less and more volume (steps of 0.02 in ln V), and the shape and atoms relaxed, in the same magnetic order, the pressure changes by +1.91 and −1.75 GPa, which is a bulk modulus of 91.6 GPa. Each 1% of volume changes a by 0.35% and c by 0.31%.", "The integral of the spin density's size, which is 1.02 μB per atom, changes by −2.61% when squeezed and by +2.50% when stretched, so d ln m/d ln V is 1.28."]}, "run_times": {"this_property": ["r²SCAN relaxation in a fixed cell, 5 runs (8 atoms, 576 k-points, spin-polarised): from 7 s to 23 s (both of those: 2 steps) on 16 vCPUs, summing to 54 s."]}}